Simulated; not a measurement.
{"material": "amorphous SiO₂/largely crystalline HfO₂ with an oxide layer of 75% Ba and 25% B", "family": "dipole layers between amorphous silica and largely crystalline hafnia", "design": {"dopant": "B", "codopant": "Ba", "share": 75}, "added_cations_1e14_per_cm2": {"B": 1.81, "Ba": 5.44}, "method": "Learned potentials made this structure. NEP89 quenched the two films, and PET-MAD relaxed them, and then, with every mass set to 25 u, melted the middle of the stack at 5000 K, held it at 3200 K for 4.5 ps, cooled it to 1400 K in 9 ps and then to 100 K, and relaxed it. r²SCAN at 500 eV (PAW, Γ point, dipole correction) then relaxed it for up to 12 steps, towards 0.12 eV/Å. Atoms tagged 0 stayed where the potentials put them, and those tagged 2 moved as one body. The undoped stacks' and crystalline oxides' values were calculated beforehand in the DFT code, with the same PAW files. A threshold shift is the vacuum step of a blank, which is the same stack with a layer of HfO₂, less this stack's.", "check_against_measurements": "This method missed its check: for six elements, differences between mean shifts were 0.32 V off, where 0.25 was allowed and predicting no change gives 0.44. That supports a large change's direction, and not its size. The other quantities are unchecked. No measured shift was compared for B. No measured shift was compared for Ba.", "limits": "There is no silicon channel, gate metal or fixed charge, and the layer was put at the interface by hand. The potentials have no explicit long-range electrostatics. PET-MAD's energies favour large dipoles more than r²SCAN's do, so it probably exaggerates differences between layers. The slab's free faces can set its gap. The melt's height is fixed by an assumed volume for each oxide, which the added thickness mostly repeats.", "note": "This is one small glass. Its step scatters from glass to glass by 0.6 to 1.2 V, depending on the layer, so only the mean of many is a prediction. A state's shares are as the DFT code divides it among the atoms, and another division would give other shares.", "zero_of_the_shifts": "The blank only adds HfO₂ to HfO₂, which should shift nothing, yet its vacuum step lies 0.26 ± 0.05 V from that of the stack with no layer, for an unknown cause. So the zero of these shifts is unsure by about that much, and those from the blank were mostly more negative than the measured ones.", "threshold_shift_of_all_cells_V": {"mean": -1.201, "standard_error": 0.093, "cells": 127, "mean_from_the_stack_with_no_layer": -0.94}, "r2SCAN": {"vacuum_step_hafnia_less_silica_eV": 1.222, "slab_gap_eV": 3.92, "highest_filled_state_shares": {"Si": 0.0, "O": 0.95, "Hf": 0.03, "B": 0.0, "Ba": 0.01}, "lowest_empty_state_shares": {"Si": 0.24, "O": 0.67, "Hf": 0.02, "B": 0.0, "Ba": 0.06}, "threshold_shift_V": -1.619, "largest_force_left_eV_per_angstrom": 0.073, "dopants": {"B": {"effective_coordination_number": 2.96, "oxygen_bond_angstrom": 1.381, "share_of_its_oxygens_on_Si": 0.17, "share_of_its_oxygens_on_Hf": 0.5}, "Ba": {"effective_coordination_number": 5.62, "oxygen_bond_angstrom": 2.687, "share_of_its_oxygens_on_Si": 0.54, "share_of_its_oxygens_on_Hf": 0.57}}, "Si_O_Si_bridges": 41, "oxygens_on_one_Si": 14, "O_O_bonds": 0}, "structure_from_the_learned_potentials": {"cell_angstrom": [10.5, 10.5, 30.0], "elements": "Si O O Si Si Si Si O O Si Si O Si O O O O O O Si O O Si O O O O Si O Si O Si O O O O O O Si O O O Si O Si O Si Si O Si O Si Si O O Si O O O O O O O Si O Si O O O O O O O O O O Hf O O O O O O Hf Hf O Hf Hf Hf Hf O Hf O O Hf Hf Hf O O O O O O Hf Hf O O O O O O O Hf O O Hf O O O O O Hf O Hf O O O O O O O Hf O Hf O Hf Hf O O O Hf O Hf Hf B O Ba Ba O O Ba O O O O B Ba O O Ba Ba", "tags": "11100111110010101000110110011010100010101011100001110010100110110111010111121121121111111211121121112122112111212211122121112212122112112111221111111111111111111", "positions_angstrom": [[0.251, 0.643, 13.785], [4.198, 4.423, 10.521], [3.121, 10.336, 11.808], [3.596, 3.694, 6.42], [5.059, 10.08, 8.24], [8.804, 3.288, 11.671], [6.166, 2.06, 18.892], [8.378, 9.87, 11.07], [10.476, 0.564, 12.195], [4.175, 0.435, 10.753], [6.963, 6.134, 8.007], [6.933, 4.547, 8.298], [10.032, 9.98, 11.015], [4.485, 0.013, 5.029], [6.237, 5.697, 11.749], [4.47, 0.942, 7.543], [3.605, 1.839, 10.162], [0.477, 1.61, 7.687], [4.698, 9.013, 7.092], [1.615, 8.083, 6.878], [5.363, 3.348, 12.678], [10.136, 3.155, 10.707], [4.222, 6.594, 6.372], [0.69, 5.398, 11.312], [7.805, 3.867, 10.528], [10.227, 4.294, 7.029], [6.672, 10.283, 8.406], [6.998, 9.755, 11.821], [9.711, 10.173, 14.603], [5.058, 1.201, 6.026], [10.467, 2.116, 14.477], [3.952, 9.093, 5.628], [10.166, 0.126, 9.531], [4.401, 7.62, 5.092], [2.312, 8.982, 5.669], [0.42, 6.954, 6.806], [3.95, 5.677, 12.878], [8.428, 6.353, 7.304], [4.317, 3.178, 9.472], [5.656, 6.439, 7.115], [0.334, 8.64, 11.184], [4.059, 3.789, 7.967], [3.211, 10.184, 13.464], [1.795, 0.193, 14.12], [7.207, 3.262, 9.172], [4.502, 2.638, 5.576], [7.608, 0.792, 7.507], [0.862, 3.185, 7.504], [8.03, 2.126, 8.379], [7.177, 6.808, 11.045], [6.08, 7.354, 16.767], [0.351, 4.45, 10.016], [9.959, 5.845, 7.545], [2.048, 3.235, 6.403], [8.694, 6.674, 11.601], [10.395, 0.1, 7.94], [6.969, 6.902, 9.442], [1.39, 3.783, 8.93], [3.802, 5.15, 5.771], [4.269, 9.776, 9.601], [7.021, 10.14, 13.38], [8.996, 0.065, 7.078], [3.408, 8.634, 13.784], [4.898, 4.746, 11.996], [0.916, 9.347, 7.679], [9.942, 5.874, 12.362], [5.808, 2.563, 9.502], [6.482, 8.219, 11.605], [6.688, 1.162, 6.191], [10.105, 5.63, 9.148], [2.917, 7.122, 7.287], [9.177, 4.45, 12.772], [9.426, 4.217, 17.991], [2.881, 4.501, 17.628], [1.727, 9.922, 18.653], [6.773, 0.261, 24.971], [8.173, 0.466, 15.709], [9.891, 9.063, 18.082], [8.703, 6.038, 23.331], [6.696, 8.389, 19.184], [6.976, 3.069, 17.924], [9.967, 3.997, 22.589], [0.545, 3.933, 15.973], [10.395, 0.432, 18.727], [0.97, 4.149, 18.174], [5.751, 0.378, 11.364], [6.234, 1.642, 13.227], [5.388, 6.831, 20.33], [0.2, 2.384, 21.563], [5.3, 5.838, 23.84], [8.74, 8.03, 20.97], [5.534, 2.427, 22.132], [4.058, 5.154, 20.143], [3.613, 9.429, 23.799], [7.28, 9.81, 20.477], [10.392, 5.89, 22.038], [7.639, 7.616, 22.624], [8.356, 6.877, 17.584], [9.187, 1.081, 17.229], [4.072, 10.487, 17.84], [6.685, 4.839, 24.814], [1.332, 3.843, 20.26], [0.405, 7.539, 23.095], [5.533, 9.88, 23.78], [5.559, 9.122, 17.763], [6.14, 8.482, 21.496], [7.447, 2.704, 22.881], [6.257, 6.043, 22.046], [0.763, 7.959, 20.492], [3.556, 7.543, 21.411], [2.025, 2.501, 22.715], [9.311, 5.603, 20.317], [2.777, 0.573, 22.543], [6.098, 7.908, 23.951], [0.71, 6.279, 18.143], [9.741, 7.294, 19.021], [3.85, 2.19, 20.91], [6.418, 0.293, 22.163], [4.659, 4.125, 22.817], [6.446, 0.462, 18.965], [3.546, 6.569, 24.342], [2.935, 4.147, 21.503], [6.431, 5.446, 19.185], [2.616, 8.514, 19.799], [8.582, 9.295, 23.242], [9.926, 0.829, 22.686], [1.246, 0.905, 20.629], [8.938, 2.425, 24.92], [0.209, 6.548, 13.561], [1.874, 5.664, 22.308], [4.493, 1.315, 23.367], [2.968, 1.072, 19.25], [6.558, 2.701, 20.336], [8.215, 0.954, 23.801], [7.89, 6.78, 15.312], [10.223, 9.352, 21.966], [8.339, 4.08, 24.016], [9.222, 10.369, 20.334], [3.44, 10.115, 20.74], [5.124, 4.615, 16.193], [2.496, 7.697, 23.098], [1.492, 9.628, 22.847], [8.206, 4.069, 19.466], [4.858, 4.542, 18.096], [7.419, 7.021, 16.59], [8.041, 2.091, 12.387], [3.824, 1.995, 15.967], [2.433, 7.51, 11.424], [1.468, 2.007, 18.16], [6.744, 9.834, 16.307], [10.29, 7.829, 15.693], [9.371, 2.541, 20.068], [4.161, 7.737, 18.763], [6.993, 1.937, 15.022], [4.436, 0.688, 13.858], [0.924, 3.064, 14.972], [8.31, 4.142, 15.714], [2.156, 3.107, 14.448], [4.617, 2.463, 18.47], [5.729, 7.498, 14.164], [2.735, 5.466, 15.166]]}, "structure_after_r2SCAN": {"cell_angstrom": [10.5, 10.5, 30.0], "elements": "Si O O Si Si Si Si O O Si Si O Si O O O O O O Si O O Si O O O O Si O Si O Si O O O O O O Si O O O Si O Si O Si Si O Si O Si Si O O Si O O O O O O O Si O Si O O O O O O O O O O Hf O O O O O O Hf Hf O Hf Hf Hf Hf O Hf O O Hf Hf Hf O O O O O O Hf Hf O O O O O O O Hf O O Hf O O O O O Hf O Hf O O O O O O O Hf O Hf O Hf Hf O O O Hf O Hf Hf B O Ba Ba O O Ba O O O O B Ba O O Ba Ba", "tags": "11100111110010101000110110011010100010101011100001110010100110110111010111121121121111111211121121112122112111212211122121112212122112112111221111111111111111111", "positions_angstrom": [[0.082, 0.749, 13.821], [4.185, 4.464, 10.515], [3.01, 10.39, 11.757], [3.596, 3.694, 6.42], [5.059, 10.08, 8.24], [8.757, 3.317, 11.687], [5.777, 2.092, 18.911], [8.29, 10.048, 11.007], [10.336, 0.672, 12.217], [4.096, 0.466, 10.725], [6.963, 6.134, 8.007], [6.933, 4.547, 8.298], [9.944, 10.08, 11.04], [4.485, 0.013, 5.029], [6.189, 5.767, 11.727], [4.47, 0.942, 7.543], [3.558, 1.879, 10.132], [0.477, 1.61, 7.687], [4.698, 9.013, 7.092], [1.615, 8.083, 6.878], [5.289, 3.458, 12.713], [10.093, 3.167, 10.711], [4.222, 6.594, 6.372], [0.651, 5.406, 11.319], [7.782, 3.894, 10.52], [10.227, 4.294, 7.029], [6.672, 10.283, 8.406], [6.933, 9.845, 11.78], [9.59, 10.245, 14.652], [5.058, 1.201, 6.026], [10.267, 2.223, 14.477], [3.952, 9.093, 5.628], [10.18, 0.145, 9.528], [4.401, 7.62, 5.092], [2.312, 8.982, 5.669], [0.42, 6.954, 6.806], [3.881, 5.799, 12.846], [8.428, 6.353, 7.304], [4.307, 3.211, 9.486], [5.656, 6.439, 7.115], [0.192, 8.722, 11.272], [4.059, 3.789, 7.967], [3.041, 10.304, 13.425], [1.667, 0.388, 14.088], [7.197, 3.263, 9.176], [4.502, 2.638, 5.576], [7.608, 0.792, 7.507], [0.862, 3.185, 7.504], [8.03, 2.126, 8.379], [7.145, 6.859, 11.033], [5.7, 7.405, 16.712], [0.337, 4.444, 10.027], [9.959, 5.845, 7.545], [2.048, 3.235, 6.403], [8.662, 6.704, 11.568], [10.395, 0.1, 7.94], [6.953, 6.927, 9.421], [1.39, 3.783, 8.93], [3.802, 5.15, 5.771], [4.23, 9.799, 9.582], [6.932, 10.195, 13.347], [8.996, 0.065, 7.078], [3.179, 8.755, 13.778], [4.841, 4.847, 12.004], [0.916, 9.347, 7.679], [9.892, 5.905, 12.356], [5.791, 2.573, 9.501], [6.473, 8.296, 11.544], [6.688, 1.162, 6.191], [10.123, 5.638, 9.141], [2.917, 7.122, 7.287], [9.13, 4.491, 12.765], [9.062, 4.234, 18.026], [2.51, 4.651, 17.657], [1.344, 9.955, 18.621], [6.326, 0.281, 24.973], [7.954, 0.456, 15.73], [9.46, 9.11, 18.026], [8.256, 6.057, 23.333], [6.321, 8.438, 19.176], [6.603, 3.084, 17.948], [9.52, 4.017, 22.592], [0.218, 4.075, 15.965], [10.018, 0.448, 18.748], [0.611, 4.21, 18.167], [5.66, 0.43, 11.34], [6.116, 1.721, 13.221], [4.957, 6.858, 20.344], [-0.244, 2.4, 21.582], [4.853, 5.857, 23.842], [8.3, 8.048, 20.981], [5.085, 2.451, 22.144], [3.636, 5.178, 20.162], [3.166, 9.449, 23.801], [6.859, 9.842, 20.495], [9.942, 5.904, 22.058], [7.192, 7.635, 22.627], [7.943, 6.872, 17.596], [8.864, 1.181, 17.237], [3.707, 10.526, 17.79], [6.238, 4.859, 24.816], [0.896, 3.887, 20.25], [-0.042, 7.558, 23.097], [5.086, 9.9, 23.782], [5.198, 9.164, 17.753], [5.698, 8.504, 21.488], [7.0, 2.724, 22.883], [5.814, 6.061, 22.042], [0.317, 8.034, 20.471], [3.101, 7.569, 21.402], [1.578, 2.52, 22.718], [8.885, 5.647, 20.317], [2.33, 0.592, 22.545], [5.651, 7.928, 23.953], [0.276, 6.366, 18.151], [9.299, 7.364, 19.05], [3.402, 2.211, 20.912], [5.971, 0.313, 22.165], [4.212, 4.144, 22.819], [6.044, 0.497, 18.974], [3.099, 6.589, 24.345], [2.492, 4.176, 21.508], [6.014, 5.489, 19.192], [2.194, 8.54, 19.792], [8.134, 9.315, 23.244], [9.478, 0.849, 22.688], [0.793, 0.96, 20.57], [8.49, 2.444, 24.922], [0.148, 6.616, 13.539], [1.426, 5.683, 22.31], [4.046, 1.335, 23.369], [2.578, 1.112, 19.227], [6.122, 2.747, 20.353], [7.768, 0.973, 23.803], [7.558, 6.822, 15.309], [9.779, 9.37, 21.991], [7.892, 4.1, 24.018], [8.809, 10.372, 20.316], [2.99, 10.148, 20.729], [4.774, 4.532, 16.233], [2.049, 7.716, 23.1], [1.044, 9.647, 22.849], [7.815, 4.099, 19.486], [4.469, 4.559, 18.142], [7.044, 7.05, 16.582], [7.934, 2.154, 12.394], [3.556, 2.023, 15.948], [2.291, 7.571, 11.537], [1.121, 2.083, 18.143], [6.474, 9.854, 16.3], [9.994, 7.763, 15.763], [8.908, 2.559, 20.108], [3.777, 7.813, 18.768], [6.808, 1.944, 15.021], [4.306, 0.763, 13.798], [0.667, 3.218, 14.984], [7.969, 4.182, 15.789], [1.913, 3.288, 14.496], [4.226, 2.49, 18.482], [5.579, 7.819, 14.132], [2.598, 5.588, 15.19]]}, "run_times": ["melt and quench of 2 cells with the learned potential PET-MAD, 64 runs (161 atoms): 2,412 to 5,776 s each on 4 vCPUs (AMD EPYC, Intel Xeon).", "r²SCAN relaxation, 127 runs (161 atoms): 145 to 1,361 s each on 16 vCPUs (AMD EPYC, Intel Xeon).", "HSE06 single point, 4 runs (161 atoms): 415 to 1,049 s each on 16 vCPUs (AMD EPYC, Intel Xeon)."]}